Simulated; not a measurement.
{"formula": "Zr2Au3Al2", "space_group": "C2/m", "property": "plasma frequency and Fermi velocity", "method": {"name": "r²SCAN", "program": "The DFT code and BoltzTraP2 26.3.1", "known_error": "In our tests on 28 metals, its plasma frequencies missed the measured ones by 13% in the median and were mostly too high, most of all in the magnets Fe and FeSn, at 1.7 and 2.6 times the measured."}, "notes": ["BoltzTraP2 interpolated the bands from 466 irreducible k-points. The sums over the Fermi surface are at 300 K, without spin–orbit coupling. The plasma frequency is Drude's, unscreened. All electrons are taken to have one mean free path λ, which isn't calculated. Correlations that make electrons heavier are left out."], "structure": {"cell": {"a": 10.065, "b": 3.994, "c": 6.953, "beta": 114.57}, "sites": [["Zr", "4i", 0.3509, 0, 0.2094], ["Au", "2a", 0, 0, 0], ["Au", "4i", 0.1203, 0, 0.445], ["Al", "4i", 0.3553, 0, 0.7898]], "relaxed_in": "r²SCAN", "starting_structure": "a calculated one from the Alexandria database"}, "values": {"plasma_frequency_eV": 2.69, "rms_fermi_velocity_1e5_m_per_s": 3.76, "resistivity_times_mean_free_path_1e-16_ohm_m2": 28.1, "lowest_plasma_frequency_eV": 1.86, "highest_plasma_frequency_eV": 3.54, "resistivity_times_mean_free_path_along_best_axis_1e-16_ohm_m2": 18.8, "resistivity_times_mean_free_path_along_worst_axis_1e-16_ohm_m2": 47.2}, "ground_state": {"method": "r²SCAN", "program": "dft", "energy_above_hull_meV_per_atom": 69, "magnetic_order": "none"}, "notes_on_the_results": {"notes": ["The plasma frequency is 3.54 eV along b, 2.38 at 10° from the normal to the bc plane and 1.86 at 10° from c, with a root mean square of 2.69. On their own k-mesh, these sums have 0.35 states per eV and atom at the Fermi level.", "The resistivity times λ is 18.8 × 10⁻¹⁶ Ω m² along b, 30.9 at 2° from the normal to the bc plane and 47.2 at 2° from c, with a harmonic mean of 28.1."]}, "run_times": {"this_property": ["r²SCAN single point with band energies, 3 runs (7 atoms, 400 k-points): from 8 s (bands at 164 k-points) to 12 s (bands at 466 k-points) on 16 vCPUs (AMD EPYC), summing to 31 s.", "BoltzTraP2, band interpolation and Boltzmann transport, 2 runs (7 atoms, 4 bands): 4 s (164 irreducible k-points) and 5 s (466 irreducible k-points) on 4 vCPUs (AMD EPYC).", "Together these used 8.9 vCPU-minutes."]}}